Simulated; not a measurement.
{"formula": "V2Se3", "space_group": "P-1", "property": "refractive index and optical absorption", "method": {"name": "r²SCAN by independent particles, moved to HSE06's gap, without excitons, local fields, phonons or spin–orbit coupling", "program": "dft"}, "notes": ["HSE06 can open a false gap in a magnetic chalcogenide, pnictide or intermetallic compound of V, Cr, Fe, Co or Ni that is really a metal, or make a real gap far too wide: in one of our tests three times the measured one.", "Coordinates of k are in the reciprocal axes of the conventional cell.", "The remaining notes are on the crystal's structure and ground state.", "r²SCAN can choose the wrong magnetic order, or give one to a crystal that really has none."], "caution": "Some of these results are doubtful; see the notes after them.", "values": {"refractive_index_at_589_nm": null, "onset_of_direct_absorption_at_1_per_μm_eV": null}, "structure": {"cell": {"a": 6.916, "b": 7.253, "c": 8.651, "alpha": 90.57, "beta": 104.54, "gamma": 104.71}, "sites": [["V", "2i", 0.0155, 0.2458, 0.0314], ["V", "2i", 0.3016, 0.5485, 0.3259], ["V", "2i", 0.3208, 0.1095, 0.3156], ["V", "2i", 0.3368, 0.3237, 0.8214], ["Se", "2i", 0.033, 0.2515, 0.3186], ["Se", "2i", 0.0572, 0.7703, 0.2811], ["Se", "2i", 0.2738, 0.5675, 0.0252], ["Se", "2i", 0.2783, 0.0674, 0.0203], ["Se", "2i", 0.3884, 0.5906, 0.6355], ["Se", "2i", 0.4241, 0.1147, 0.6292]], "relaxed_in": "r²SCAN", "starting_structure": "a guess, made by putting other elements into another crystal's structure, and relaxing or resizing it with learned potentials"}, "ground_state": {"method": "r²SCAN", "program": "dft", "energy_above_hull_meV_per_atom": 4, "magnetic_order": "ferromagnetic"}, "notes_on_the_results": {"notes": ["The unshifted direct gap is under 0.15 eV. The dipoles grow as one over that gap, and a shift doesn't shrink them, so the absorption near the edge can be far too high. So none of the figures in these notes is given as a value.", "Optical spectrum by independent particles, in the DFT code with r²SCAN, without excitons, local fields, phonons or spin–orbit coupling. Every transition is moved up by 0.77 eV, which makes the least direct gap 0.91 eV, as in HSE06. The band gap in HSE06 is 0.69 eV, and without phonons nothing is absorbed between the two.", "The transition across r²SCAN's least direct gap, at a point near k = (0.17, 0.06, 0.41), is weak: its Kane energy 2|p|²/m is 0.01 eV, as a mean over polarisations. The first one at that point whose mean Kane energy is 1 eV or more lies 2.42 eV higher. But absorption is strong just above that gap, from transitions at other k-points, so this one doesn't describe the edge, which is given no Kane energy.", "Averaged over polarisations, absorption reaches 1 per μm (10⁴ cm⁻¹) at 0.91 eV, which is 0.22 eV above the band gap of 0.69 eV, and 10 per μm at 0.96 eV. At 589 nm (2.10 eV) it is 32 per μm.", "The polarisations' onsets lie close together: their spread, from where one reaches 1 per μm to where all do, is 0.01 eV.", "Up to 8 eV, the mean ε₂ has peaks of 12 at 1.1 eV, 11 at 1.8 eV and 11 at 3.8 eV.", "With the ions held, the mean permittivity is 15.69 in the static limit, for a long-wave index of 3.96 and a birefringence of 0.394. At 589 nm the mean refractive index is 3.16 (3.01 at 31° from c, 3.07 at 53° from a and 3.42 at 38° from a), with a birefringence of 0.418. That photon's energy lies above the direct gap, so the index there is the real part of a complex one, and can change fast with the wavelength. The mean index doesn't rise from 656 nm to 486, where it is 3.56 and 3.25, so it has no Abbe number.", "Sunlight (AM1.5G) offers 60.9 mA/cm² above the band gap of 0.69 eV, of which a film 500 nm thick on a mirror, with no reflection at its front, absorbs 52.0 by direct transitions. With only the radiative loss of a perfect absorber with that gap, the film's efficiency would be 19.7%.", "The shift exceeds the gap that it corrects, so the strength of the absorption near the edge is uncertain. In a magnet one shift for all transitions is crude, and those within an ion's own shell, which colour many such crystals, are missing.", "The remaining notes are on the crystal's structure and ground state.", "Calculated moments can open a gap as narrow as this crystal's in one that is really a metal, as r²SCAN's do in TaSe₂, though a real gap may also be wider."], "on_the_method": {"known_error": "Our tests don't cover a spectrum that fails its checks."}}, "run_times": {"this_property": ["HSE06 single point with band energies, 6 runs (20 atoms, 18 k-points, spin-polarised): from 3.9 min (bands at 7 k-points) to 8.2 min (bands at 11 k-points) on 16 vCPUs (AMD EPYC), summing to 32 min.", "PBEsol+U single point, 7 runs (20 atoms, 8 k-points, spin-polarised): 15 to 33 s each on 4 vCPUs (AMD EPYC), summing to 2.9 min.", "PBEsol+U search for the lowest filling of the orbitals (20 atoms, 8 k-points, spin-polarised, light settings): 4.3 min on 4 vCPUs (AMD EPYC).", "HSE06 single point with band energies (20 atoms, 18 k-points, bands at 11 k-points, spin-polarised): 22 min on 16 vCPUs (AMD EPYC).", "r²SCAN single point with independent-particle optics, 2 runs (20 atoms, 288 k-points, spin-polarised): 5.6 min (1 k-point for the optics, 65 empty bands) and 56 min (118 empty bands) on 16 vCPUs (AMD EPYC).", "Together these used 31 vCPU-hours."]}}